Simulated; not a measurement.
{"formula": "La2Zn3", "space_group": "Fdd2", "property": "electric field gradients and quadrupole couplings", "method": {"name": "r²SCAN", "program": "dft", "known_error": "In our tests on 74 crystals, 83 quadrupole couplings of various elements lay typically 10% from the measured ones, and within 25% four times in five, though small ones can be far off."}, "notes": ["The gradients are for atoms at rest. Vzz is the tensor's principal value of largest size. A coupling is the size of eQVzz/h, for the isotope's tabulated quadrupole moment Q (Stone, IAEA, INDC(NDS)-0833, 2021). A site's number counts its element's sites in the structure's order."], "caution": "Some of these results are doubtful; see the notes after them.", "structure": {"cell": {"a": 9.843, "b": 16.199, "c": 5.961}, "sites": [["La", "16b", 0.0848, 0.2032, 0], ["Zn", "8a", 0, 0, 0.2334], ["Zn", "16b", 0.0827, 0.1251, 0.4923]], "relaxed_in": "r²SCAN", "starting_structure": "a guess, made by putting other elements into a known structure and scaling its cell"}, "values": {"sites": {"La": {"Vzz_1e21_V_per_m2": 9.49, "asymmetry": 0.49, "Vzz_axis": "at 55° to its shortest bond (to Zn)", "isotope": "139La", "quadrupole_coupling_size_MHz": 47.3, "highest_NQR_line_MHz": 9.88}, "Zn1": {"Vzz_1e21_V_per_m2": -0.61, "asymmetry": 0.72, "isotope": "67Zn", "quadrupole_coupling_size_MHz": 1.79, "highest_NQR_line_MHz": 0.495}, "Zn2": {"Vzz_1e21_V_per_m2": 2.28, "asymmetry": 0.97, "isotope": "67Zn", "quadrupole_coupling_size_MHz": 6.72, "highest_NQR_line_MHz": 1.79}}}, "ground_state": {"method": "r²SCAN", "program": "dft", "energy_above_hull_meV_per_atom": 67, "magnetic_order": "none"}, "notes_on_the_results": {"notes": ["At Zn1 and Zn2, a coarser mesh of k-points may change the gradient by up to a quarter, or by 0.04 × 10²¹ V/m² where it is small.", "Where the asymmetry is near 1, Vzz's sign and axis say little.", "The remaining notes are on the crystal's structure and ground state.", "The crystal's relaxation moved far from the starting structure.", "Another structure of this formula, one from Alexandria in space group Cmcm, lies 33 meV per atom below the crystal."]}, "run_times": {"this_property": ["r²SCAN single point with electric field gradients, 2 runs (10 atoms): 16 s (768 k-points) and 96 s (2,025 k-points) on 16 vCPUs."]}}